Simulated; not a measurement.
{"formula": "BaZr4(PO4)6", "space_group": "R-3", "property": "band gap", "method": {"name": "HSE06, without phonons or spin–orbit coupling, but for the values that name the coupling", "program": "dft"}, "notes": ["HSE06's band edges were sought on its k-mesh, at points where the ground state's bands lie at or near their edges, and where its own levels pointed to a narrower gap. So a place that symmetry doesn't fix is usually taken from those bands, and is only rough.", "Coordinates of k are in the reciprocal axes of the conventional cell."], "structure": {"cell": {"a": 8.673, "c": 24.121}, "sites": [["Ba", "3a", 0, 0, 0], ["Zr", "6c", 0, 0, 0.1509], ["Zr", "6c", 0, 0, 0.3522], ["P", "18f", 0.0049, 0.2885, 0.7483], ["O", "18f", -0.0201, 0.1818, 0.8013], ["O", "18f", -0.0047, 0.8129, 0.9073], ["O", "18f", 0.0733, 0.223, 0.7002], ["O", "18f", 0.0573, 0.2194, 0.3989]], "relaxed_in": "r²SCAN", "starting_structure": "a measured one from the Crystallography Open Database"}, "values": {"band_gap_eV": 6.43, "gap_type": "indirect, but nearly direct", "valence_top_at": "zone-boundary point k = (0, 0.5, 1)", "conduction_bottom_at": "near k = (0, 0, 0.75)", "least_direct_gap_eV": 6.46, "least_direct_gap_at": "near k = (0, 0.21, 0.58)", "band_gap_with_spin_orbit_eV": 6.43}, "ground_state": {"method": "r²SCAN", "program": "dft", "energy_above_hull_meV_per_atom": 0, "band_gap_eV": 5.24, "magnetic_order": "none"}, "notes_on_the_results": {"notes": ["Spin–orbit coupling doesn't change the gap in r²SCAN on this structure, and so is taken not to change HSE06's."], "on_the_method": {"known_error": "In our tests on 19 crystals other than halides to which it gave over 6 eV, HSE06 missed the measured gap, mostly an edge of absorption, by 0.65 eV on average, and was usually too narrow."}}, "run_times": {"this_property": ["HSE06 single point with band energies (35 atoms, 16 k-points, bands at 2 k-points): 46 s on 16 vCPUs (AMD EPYC).", "r²SCAN+SOC single point with band energies (35 atoms, 25 k-points, with a search for the band edges over many further k-points): 35 s on 16 vCPUs (AMD EPYC).", "Together these used 22 vCPU-minutes.", "Of these, the runs added for a study of the band edges with spin–orbit coupling (methods run: r²SCAN+SOC) used 9.3 vCPU-minutes.", "A calculation may also rest on runs that weren't added for it."]}}